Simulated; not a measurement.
{"formula": "Au6Ga2Sn", "space_group": "C2/m", "property": "Mössbauer parameters", "of": {"nucleus": "197Au"}, "method": {"name": "r²SCAN", "program": "dft", "known_error": "Those of linear gold(I) were 11 to 38% too small, and those of square-planar gold(III) up to 1.9 mm/s off, most of all where the measured one is near zero."}, "notes": ["Spin–orbit coupling is left out, which can move the gradients at and beside Au and Sn. In our tests it moved some heavy elements' by next to nothing, and Bi's in Bi₂Se₃ by over half."], "structure": {"cell": {"a": 8.173, "b": 4.613, "c": 9.316, "beta": 100.02}, "sites": [["Au", "4i", 0.098, 0, 0.7138], ["Au", "4i", 0.3511, 0, 0.0883], ["Au", "4i", 0.4079, 0, 0.6217], ["Ga", "4i", 0.2428, 0, 0.3518], ["Sn", "2a", 0, 0, 0]], "relaxed_in": "r²SCAN", "starting_structure": "a calculated one from the Alexandria database"}, "values": {"sites": {"Au1": {"isomer_shift_mm_per_s": null, "quadrupole_splitting_mm_per_s": 1.65, "Vzz_1e21_V_per_m2": 15.5, "asymmetry": 0.15, "Vzz_axis": "at 75° to its shortest bond (to Ga)"}, "Au2": {"isomer_shift_mm_per_s": null, "quadrupole_splitting_mm_per_s": -0.29, "Vzz_1e21_V_per_m2": -2.58, "asymmetry": 0.49, "Vzz_axis": "along b"}, "Au3": {"isomer_shift_mm_per_s": null, "quadrupole_splitting_mm_per_s": 1.22, "Vzz_1e21_V_per_m2": 11.5, "asymmetry": 0.07, "Vzz_axis": "at 16° to its shortest bond (to Ga)"}}}, "ground_state": {"method": "r²SCAN", "program": "dft", "energy_above_hull_meV_per_atom": 56, "magnetic_order": "none"}, "notes_on_the_results": {"notes": ["The parameters are for atoms at rest. Velocities are for the γ ray of 77.3 keV. The splitting has the sign of eQVzz, for the ground level's tabulated quadrupole moment Q of +547 mb (Stone, IAEA, INDC(NDS)-0833, 2021). A site's number counts its element's sites in the structure's order.", "At Au1 the isomer shift comes out as +1.45 mm/s.", "At Au2 the isomer shift comes out as +1.65 mm/s.", "At Au3 the isomer shift comes out as +2.33 mm/s.", "By Löwdin's projections in the DFT code, Au1's d orbitals hold 9.69 electrons, and dxy + dx²−y² − (dxz + dyz)/2 − dz² is −0.05, with z along the axis of Vzz; Au2's d orbitals hold 9.69 electrons, and dxy + dx²−y² − (dxz + dyz)/2 − dz² is +0.02, with z along the axis of Vzz; Au3's d orbitals hold 9.65 electrons, and dxy + dx²−y² − (dxz + dyz)/2 − dz² is −0.02, with z along the axis of Vzz. These counts move charge from anions to cations, so they compare only between sites with like neighbours, and to about 0.03 electron. A positive imbalance makes Vzz more positive, but uneven p orbitals, which aren't counted, often outweigh it.", "The isomer shift is against a source in Pt, from the density at the nucleus by a straight line that is fitted to the measured shifts of 12 sites. It misses those by nearly a fifth of their range, so the shift isn't given as a value."]}, "run_times": {"this_property": ["r²SCAN single point with electric field gradients (9 atoms, 2,400 k-points): 82 s on 16 vCPUs (Intel Xeon).", "r²SCAN single point with electric field gradients on a coarser k-mesh as a check (9 atoms, 1,080 k-points): 81 s on 4 vCPUs (Intel Xeon).", "r²SCAN single point (9 atoms, 540 k-points): 16 s on 16 vCPUs (AMD EPYC).", "Together these used 32 vCPU-minutes."]}}